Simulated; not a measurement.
{"formula": "Tl4SBrF", "space_group": "P2_1/m", "property": "relaxed structure and formation energy", "method": {"name": "r²SCAN+rVV10", "program": "our DFT code"}, "notes": ["The values with spin–orbit coupling rest on a further run, with no atom moved. All the others leave it out. In our tests on six compounds, our DFT code and VASP differed by 0.01 eV per atom on average in the coupling's effect on the formation energy.", "The hull is built from a list of measured and predicted phases of these elements, in the same method. Most of those were relaxed by a learned potential and then loosely by DFT, which in a few left the potential's cell as it was.", "Without spin–orbit coupling, which lowers free atoms of Tl, Pb, Bi and Po, the cohesive energy is too high.", "A label such as Tl1 counts that element's sites, in the structure's order.", "Our list of phases has no other structure of this formula, so none was compared.", "Without spin–orbit coupling, the gap in r²SCAN+rVV10 of a halide of Tl or Pb is typically about 10% too narrow.", "With spin–orbit coupling a gap in r²SCAN+rVV10 is usually too narrow, so it needn't be nearer the real one than the gap without."], "caution": "Some of these results are doubtful; see the notes after them.", "structure": {"cell": {"a": 6.41, "b": 6.712, "c": 9.971, "beta": 114}, "sites": [["Tl", "2e", 0.0662, 0.25, 0.4297], ["Tl", "2e", 0.1718, 0.25, 0.897], ["Tl", "4f", 0.3859, 0.006, 0.2685], ["S", "2e", 0.7036, 0.25, 0.5162], ["Br", "2e", 0.7058, 0.25, 0.0802], ["F", "2e", 0.3123, 0.25, 0.7031]], "relaxed_in": "r²SCAN+rVV10", "before_relaxation": {"source": "a calculated one from the Alexandria database", "space_group": "P2_1/m", "cell": {"a": 7.145, "b": 7.169, "c": 9.23, "beta": 109.18}, "sites": [["Tl", "2e", 0.0508, 0.25, 0.4142], ["Tl", "2e", 0.0993, 0.25, 0.8695], ["Tl", "4f", 0.4433, 0.0101, 0.2721], ["S", "2e", 0.7622, 0.25, 0.5692], ["Br", "2e", 0.745, 0.25, 0.0504], ["F", "2e", 0.3073, 0.25, 0.6884]]}}, "values": {"formation_energy_eV_per_atom": -0.947, "energy_above_hull_meV_per_atom": 50, "cohesive_energy_eV_per_atom": 3.07, "band_gap_eV": 1.37, "gap_is_direct": false, "least_direct_gap_eV": 1.72, "density_g_per_cm3": 8.04, "volume_Å3_per_atom": 27.99, "magnetic_order": "none", "formation_energy_with_spin_orbit_eV_per_atom": -0.867, "band_gap_with_spin_orbit_eV": 1.23, "least_direct_gap_with_spin_orbit_eV": 1.59, "dimensions_of_bonding": 3, "is_polar": false, "nearest_neighbours_Å": {"Tl–F": 2.44, "Tl–S": 2.79, "Tl–Br": 3.16}, "neighbours": {"Tl1": "1 F at 2.53 Å, 1 S at 2.79 Å (F–Tl–S 84°) and 1 Br at 3.31 Å [TlFSBr, flat, with angles of 84, 91 and 175°]", "Tl2": "1 F at 2.44 Å and 3 Br (1 at 3.16 and 2 at 3.43 Å) [TlFBr₃, all to one side, with angles of 78, 85 and 156°; 1 more Br at 4.09 Å]", "Tl3": "1 F at 2.52 Å, 2 S at 2.97 and 2.98 Å, 5 Tl at 3.27 to 3.76 Å and 2 Br at 3.68 and 3.70 Å [1 more Br at 4.31 Å]", "S": "5 Tl (1 at 2.79, 2 at 2.97 and 2 at 2.98 Å)", "Br": "8 Tl at 3.16 to 3.70 Å", "F": "4 Tl (1 at 2.44, 2 at 2.52 and 1 at 2.53 Å)"}, "lowest_mixture_of_other_formulas": [{"formula": "Tl6SBr4", "space_group": "P4/mnc", "share_of_atoms": 0.393, "formation_energy_eV_per_atom": -0.821, "structure_is_from": "the Materials Project"}, {"formula": "Tl2S", "space_group": "P3", "share_of_atoms": 0.321, "formation_energy_eV_per_atom": -0.418, "structure_is_from": "the Materials Project"}, {"formula": "TlF", "space_group": "Pbcm", "share_of_atoms": 0.286, "formation_energy_eV_per_atom": -1.889, "structure_is_from": "the Materials Project"}], "energy_above_that_mixture_meV_per_atom": 50}, "notes_on_the_results": {"notes": ["DFT reaches this structure both by itself and after a learned potential has taken the relaxation's first steps. No distortion of lower symmetry was looked for, except any that an order of spins or orbitals brings, so the crystal may be unstable against one.", "The crystal's relaxation moved far from the starting structure.", "Through its 1 S, 1 Br and 1 F, Tl1 shares edges with 2 Tl, and corners with 10 Tl (Tl–F/Br/S–Tl 84 to 140°). Through its 3 Br and 1 F, Tl2 shares faces with 2 Tl, edges with 4 Tl, and corners with 10 Tl (Tl–F/Br–Tl 84 to 156°). Through its 2 S, 2 Br and 1 F, Tl3 shares faces with 2 Tl, edges with 5 Tl, and corners with 9 Tl (Tl–F/S/Br–Tl 104 to 141°).", "The formation energy is relative to hcp Tl, orthorhombic S₈, solid Br₂ and F₂ molecules.", "No moments survive from a start with parallel spins.", "The band gap is indirect, from a point near k = (0.5, 0.27, −0.01) to a point near k = (0.27, 0, 0.14). The least direct gap lies at a point near k = (0.5, 0.05, 0). Here k is in the reciprocal axes of the conventional cell."], "on_the_method": {"known_error": "On compounds with a large volume per atom in our tests, it missed measured formation enthalpies by 0.06 eV per atom and volumes by 1.7% on average. Its competing phases and elements may have used any of our builds. Put on one zero, their energies agreed within 0.13 meV per atom in nine of ten, but about one magnetic run in fifty ended in another state."}}, "run_times": {"relaxation_and_ground_state": ["The learned potential PET-MAD, first guess at the structure, which DFT may not use (14 atoms): 17 s on 4 vCPUs (Intel Xeon).", "Our DFT code, r²SCAN+rVV10 single point, 3 runs (14 atoms): from 8 s (18 k-points) to 25 s (24 k-points, spin-polarised) on 4 vCPUs (Intel Xeon), summing to 57 s.", "Our DFT code, r²SCAN+rVV10 relaxation, 4 runs (14 atoms): from 5 s (90 k-points, 2 steps) to 7 s (18 k-points, 4 steps) on 16 vCPUs, summing to 25 s.", "Our DFT code, r²SCAN+rVV10 single point with band energies, 4 runs (14 atoms, 24 k-points): from 4 s (bands at 27 k-points) to 18 s (bands at 86 k-points) on 16 vCPUs, summing to 39 s.", "Our DFT code, r²SCAN+rVV10 single point with band energies (14 atoms, 24 k-points, bands at 17 k-points): 12 s on 4 vCPUs (Intel Xeon).", "Our DFT code, r²SCAN+rVV10+SOC single point with band energies, 2 runs (14 atoms, 18 k-points): 18 s (with a search for the band edges over many further k-points) and 19 s (bands at 15 k-points) on 16 vCPUs (Intel Xeon).", "Together these used 33 vCPU-minutes."]}}